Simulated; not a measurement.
{"formula": "AcIrSbO", "space_group": "P4/nmm", "property": "Mössbauer parameters", "of": {"nucleus": "193Ir"}, "method": {"name": "r²SCAN", "program": "dft", "known_error": "These runs use's own PAW data, which differ from the ground state's."}, "notes": ["Spin–orbit coupling is left out, which can move the gradients at and beside Ir and Sb. In our tests it moved some heavy elements' by next to nothing, and Bi's in Bi₂Se₃ by over half."], "structure": {"origin_choice": 2, "cell": {"a": 4.281, "c": 9.353}, "sites": [["Ac", "2c", 0.25, 0.25, 0.366], ["Ir", "2a", 0.75, 0.25, 0], ["Sb", "2c", 0.25, 0.25, 0.8397], ["O", "2b", 0.75, 0.25, 0.5]], "relaxed_in": "r²SCAN", "starting_structure": "a calculated one from the Alexandria database"}, "values": {"sites": {"Ir": {"isomer_shift_mm_per_s": -1.06, "quadrupole_splitting_mm_per_s": 0.12, "Vzz_1e21_V_per_m2": 0.81, "asymmetry": 0, "Vzz_axis": "along c"}}}, "ground_state": {"method": "r²SCAN", "program": "dft", "energy_above_hull_meV_per_atom": 12, "magnetic_order": "none"}, "notes_on_the_results": {"notes": ["The parameters are for atoms at rest. Velocities are for the γ ray of 73 keV. The splitting has the sign of eQVzz, for the ground level's tabulated quadrupole moment Q of +751 mb (Stone, IAEA, INDC(NDS)-0833, 2021).", "By Löwdin's projections in the DFT code, Ir's d orbitals hold 8.17 electrons, and dxy + dx²−y² − (dxz + dyz)/2 − dz² is −0.14, with z along the axis of Vzz. These counts move charge from anions to cations, so they compare only between sites with like neighbours, and to about 0.03 electron. A positive imbalance makes Vzz more positive, but uneven p orbitals, which aren't counted, often outweigh it.", "The isomer shift is against Ir metal, from the density at the nucleus by a straight line that is fitted to the measured shifts of 7 sites. So few sites make the known error itself unsure, and five of them are complex ions, which we calculated in salts of our own choice."]}, "run_times": {"this_property": ["r²SCAN single point with electric field gradients (8 atoms, 2,352 k-points): 31 s on 4 vCPUs (Intel Xeon).", "r²SCAN single point with electric field gradients on a coarser k-mesh as a check (8 atoms, 1,152 k-points): 50 s on 4 vCPUs (Intel Xeon).", "r²SCAN single point (8 atoms, 512 k-points): 33 s on 4 vCPUs (Intel Xeon).", "Together these used 7.6 vCPU-minutes."]}}